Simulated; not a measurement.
{"formula": "RbAg3Te2", "space_group": "C2/m", "property": "band gap", "method": {"name": "HSE06, without phonons or spin–orbit coupling, but for the values that name the coupling", "program": "dft", "known_error": "In our tests on 80 compounds of Cu or Ag, HSE06 missed the measured gap by 0.35 eV on average, and was usually too narrow."}, "notes": ["HSE06's band edges were sought on its k-mesh, at points where the ground state's bands lie at or near their edges, and where its own levels pointed to a narrower gap. So a place that symmetry doesn't fix is usually taken from those bands, and is only rough.", "The change that spin–orbit coupling makes to the gap is from HSE06 made self-consistent with it.", "Coordinates of k are in the reciprocal axes of the conventional cell."], "values": {"band_gap_eV": 0.96, "gap_type": "indirect", "valence_top_at": "near k = (0.38, 0, −0.29)", "conduction_bottom_at": "Γ", "least_direct_gap_eV": 1.01, "least_direct_gap_at": "Γ", "band_gap_with_spin_orbit_eV": 0.86, "gap_type_with_spin_orbit": "direct, or nearly so", "least_direct_gap_with_spin_orbit_eV": 0.86}, "structure": {"cell": {"a": 17.41, "b": 4.559, "c": 9.2, "beta": 112.73}, "sites": [["Rb", "4i", 0.1348, 0, 0.0473], ["Ag", "4i", 0.0613, 0, 0.4134], ["Ag", "4i", 0.3078, 0, 0.5408], ["Ag", "4i", 0.4144, 0, 0.3751], ["Te", "4i", 0.2019, 0, 0.7035], ["Te", "4i", 0.4781, 0, 0.7779]], "relaxed_in": "r²SCAN+rVV10", "starting_structure": "a measured one from the Crystallography Open Database"}, "ground_state": {"method": "r²SCAN+rVV10", "program": "dft", "energy_above_hull_meV_per_atom": 0, "band_gap_eV": 0.58, "band_gap_with_spin_orbit_eV": 0.51, "magnetic_order": "none"}, "notes_on_the_results": {"notes": ["At their nearest, the two edges' k-points lie 0.21 Å⁻¹ apart."]}, "run_times": {"this_property": ["HSE06 single point with band energies, 2 runs (12 atoms): 16 s (15 k-points, bands at 2 k-points) and 54 s (48 k-points, bands at 3 k-points) on 16 vCPUs (AMD EPYC).", "HSE06 single point (12 atoms, 48 k-points): 3.3 min on 16 vCPUs (AMD EPYC).", "HSE06+SOC single point with band energies (12 atoms, 15 k-points, bands at 2 k-points): 1.7 min on 32 vCPUs (AMD EPYC).", "Together these used 2.1 vCPU-hours."]}}